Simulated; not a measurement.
{"formula": "BaZr2F10", "space_group": "C2/c", "property": "elastic stiffness", "method": {"name": "r²SCAN, from the stresses under strains of about 1% with the atoms relaxed, at 0 K", "program": "dft", "known_error": "In our tests of r²SCAN on semiconductors and insulators without moments, the bulk modulus was typically 6% from the measured one (167 crystals), and the shear modulus 4%, mostly too high (57)."}, "notes": ["The constants are the independent ones, in Voigt's notation, with x along a and y in the plane of a and b.", "The first three moduli are a polycrystal's, as Hill's means of Reuss's and Voigt's bounds, and they give the sound speeds and the Debye temperature. The hydrostatic bulk modulus is a single crystal's, in the limit of zero pressure. The minimum conductivity is Cahill's estimate of what vibrations alone would carry in the same solid fully disordered, at high temperature, and isn't the crystal's.", "An elastically stable crystal can still have unstable vibrations.", "The remaining notes are on the crystal's structure and ground state.", "The gap of a halide in r²SCAN is typically 25 to 35% too narrow, by our tests."], "caution": "Some of these results are doubtful; see the notes after them.", "values": {"bulk_modulus_GPa": 39.4, "shear_modulus_GPa": 15.7, "young_modulus_GPa": 41.6, "poisson_ratio": 0.32, "elastically_stable": true, "elastic_constants_GPa": {"C11": 52.3, "C12": 26.8, "C13": 42.8, "C22": 55.9, "C23": 28.5, "C33": 60.6, "C44": 10.0, "C55": 47.0, "C66": 18.5, "C15": -10.0, "C25": -5.3, "C35": -9.7, "C46": -6.5}, "density_g_per_cm3": 4.24, "hydrostatic_bulk_modulus_GPa": 38.3, "bulk_modulus_bounds_GPa": [38.3, 40.6], "shear_modulus_bounds_GPa": [11.6, 19.8], "universal_anisotropy_index": 3.6, "bulk_over_shear_modulus": 2.51, "young_moduli_along_x_y_z_GPa": [20.8, 40.5, 24.5], "linear_compressibilities_along_x_y_z_per_TPa": [10.7, 10.9, 4.57], "longitudinal_sound_speed_km_per_s": 3.78, "transverse_sound_speed_km_per_s": 1.93, "mean_sound_speed_km_per_s": 2.16, "debye_temperature_K": 258, "minimum_lattice_thermal_conductivity_W_per_m_K": 0.69}, "measured": ["Measured on BaZr2F10 (β): density 4.35 g/cm³."], "structure": {"cell": {"a": 6.074, "b": 15.644, "c": 8.779, "beta": 106.65}, "sites": [["Ba", "4e", 0, 0.0699, 0.25], ["Zr", "8f", 0.1874, 0.3447, 0.0972], ["F", "4e", 0, 0.2988, 0.25], ["F", "4e", 0, 0.7987, 0.25], ["F", "8f", 0.1121, 0.3602, 0.5636], ["F", "8f", 0.1487, 0.2068, 0.0701], ["F", "8f", 0.194, 0.0552, 1.0001], ["F", "8f", 0.2412, 0.4328, 0.2663]], "relaxed_in": "r²SCAN", "starting_structure": "a measured one from the Crystallography Open Database"}, "ground_state": {"method": "r²SCAN", "program": "dft", "energy_above_hull_meV_per_atom": 14, "magnetic_order": "none"}, "notes_on_the_results": {"notes": ["The crystal is so anisotropic that its polycrystal's shear modulus, and what follows from that, is only a rough guide."]}, "run_times": {"this_property": ["r²SCAN relaxation in a fixed cell for the elastic constants, 9 runs (26 atoms, 48 k-points): from 19 s (4 steps) to 39 s (6 steps) on 16 vCPUs (AMD EPYC), summing to 4.1 min."]}}